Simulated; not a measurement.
{"formula": "Ba2Ca3Ag4", "space_group": "P2_1/c", "property": "electric field gradients and quadrupole couplings", "method": {"name": "r²SCAN", "program": "dft", "known_error": "In our tests on 74 crystals, 83 quadrupole couplings of various elements lay typically 10% from the measured ones, and within 25% four times in five, though small ones can be far off."}, "notes": ["The gradients are for atoms at rest. Vzz is the tensor's principal value of largest size. A coupling is the size of eQVzz/h, for the isotope's tabulated quadrupole moment Q (Stone, IAEA, INDC(NDS)-0833, 2021). A site's number counts its element's sites in the structure's order."], "caution": "Some of these results are doubtful; see the notes after them.", "structure": {"cell": {"a": 8.507, "b": 8.538, "c": 8.34, "beta": 109.01}, "sites": [["Ba", "4e", 0.3075, 0.1727, 0.4325], ["Ca", "2a", 0, 0, 0], ["Ca", "4e", 0.2477, 0.6731, 0.2507], ["Ag", "4e", 0.0014, 0.6198, 0.8772], ["Ag", "4e", 0.4169, 0.5392, 0.6224]], "relaxed_in": "r²SCAN", "starting_structure": "a calculated one from the Alexandria database"}, "values": {"sites": {"Ba": {"Vzz_1e21_V_per_m2": -3.78, "asymmetry": 0.71, "Vzz_axis": "towards a neighbouring Ag", "isotope": "137Ba", "quadrupole_coupling_size_MHz": 21.6, "highest_NQR_line_MHz": 11.7}, "Ca1": {"Vzz_1e21_V_per_m2": 0.88, "asymmetry": 0.09, "isotope": "43Ca", "quadrupole_coupling_size_MHz": 0.869, "highest_NQR_line_MHz": 0.186}, "Ca2": {"Vzz_1e21_V_per_m2": 0.71, "asymmetry": 0.61, "isotope": "43Ca", "quadrupole_coupling_size_MHz": 0.696, "highest_NQR_line_MHz": 0.143}, "Ag1": {"Vzz_1e21_V_per_m2": 4.81, "asymmetry": 0.69}, "Ag2": {"Vzz_1e21_V_per_m2": -5.18, "asymmetry": 0.73}}}, "ground_state": {"method": "r²SCAN", "program": "dft", "energy_above_hull_meV_per_atom": 0, "magnetic_order": "none"}, "notes_on_the_results": {"notes": ["At Ca1, Ca2, Ag1 and Ag2, a coarser mesh of k-points may change the gradient by up to a quarter, or by 0.04 × 10²¹ V/m² where it is small."]}, "run_times": {"this_property": ["r²SCAN single point with electric field gradients, 2 runs (18 atoms): 25 s (144 k-points) and 67 s (352 k-points) on 16 vCPUs (AMD EPYC)."]}}